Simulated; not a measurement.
{"reaction": "[WO₂(OH)₂(H₂O)₂] + HF ⇌ [WO₂F(OH)(H₂O)₂] + H₂O", "what": "Exchange of hydroxide, oxide or water for HF, to give W(VI) with 1 × fluoride, at a net charge of 0", "ligand": {"name": "fluoride", "as_a_neutral_molecule": "HF", "SMILES_without_its_movable_protons,_and_with_its_donors_numbered": "[F-:1]"}, "about": "An equilibrium in water at 25 °C and infinite dilution, of the sort that decides what wet etches, cleans and polishes dissolve and keep in solution. A complex here has one central atom, and is given in its lowest form found, with whatever number of bound waters that has. Ions and ligands are crossed to fill series, so many of these species would really precipitate, polymerise or react further, or form too slowly to be seen, and none of that is considered.", "series": ["Exchange of hydroxide, oxide or water for HF, to give M(VI) with 1 × fluoride, at a net charge of 0", "Exchange of hydroxide, oxide or water for L, with a charge of 0, to give W(VI) with 1 × L, at a net charge of 0", "Exchange of hydroxide, oxide or water for HF, to give W(VI) with n × fluoride, at a net charge of 0", "Exchange of hydroxide, oxide or water for HF, to give W(VI) with 1 × fluoride, at a net charge of q"], "method": {"solvent": "There are two models of the water, both inside a continuum. The fuller one gives each solute 12 explicit outer waters, beyond any that are bound to its centre. The other has no outer waters. The continuum has no hydrogen bonds, and hydrates small or highly charged ions too weakly, so without outer waters a reaction that neutralises charge is often too favourable by many powers of ten.", "structures": "The learned potential OrbMol-v2, with a cheap continuum and corrections from DFT, searched the number of bound waters, the donors, the protons' places, the shape and the conformation. The lowest forms were then relaxed in B3LYP-D4 by PySCF, in C-PCM water with SMD's radii, with def2-SVP on H to F, def2-TZVP on heavier atoms (less the main groups' f functions), and diffuse functions on N, chalcogens and halogens. They were ranked by their free energy in ωB97M-V, the main method, less 8 kJ/mol for each bound water, which is our estimate of its gain from outer waters. The lowest was given outer waters, as were any close second and any likely form with one or two more bound waters, which may last only among outer ones. The lowest of those was then taken, by that method and the potential's vibrations, or by DFT's own where those were in doubt. It's used in every method. The model with no outer waters uses the form from which that cluster was begun, which needn't be its own lowest. Except under its clusters, a species is described below as it is with no outer waters.", "outer_waters": "The learned potential searched about 250 arrangements of the outer waters on that form, and B3LYP-D4 relaxed the whole of the likeliest cluster in which the solute keeps its protons and ligands. Its vibrations are from one-sided differences of DFT's forces, less the potential's estimate of their anharmonic error. A solute X has the chemical potential of X(H₂O)₁₂, less that of (H₂O)₁₂ at a twelfth of the liquid's concentration. One minimum so stands for the liquid's many arrangements. Bound waters may come off as it relaxes, which leaves more than 12 outer ones, and those further ones are subtracted at water's own chemical potential. The solute's conformation isn't searched again among the waters, so it may keep an inner hydrogen bond that they would really open. A free ligand, or an ion with only water's ligands, usually has the mean of two or three independent searches. Any CCSD(T) value with outer waters is ωB97M-V's, plus what CCSD(T) changes in the reaction without them, in which each proton is for this counted as H₃O⁺ less H₂O. There is none if a species has another form among the waters.", "free_energies": "All methods share the terms for nuclear motion: a rigid rotor with B3LYP-D4's unscaled harmonic vibrations, from differences of its forces, with Grimme's free-rotor entropy for modes under about 100 cm⁻¹. Small imaginary wavenumbers, which waters' nearly free turns often give, count as real. The terms include the spin's multiplicity and the symmetry number, which for a complex and its clusters is that of its donors on the nearest ideal polyhedron, halved if it's chiral and its ligand isn't. A linear complex has the whole molecule's, if that is larger. Other forms, conformers and orbital degeneracy aren't counted. Solutes are at 1 mol/L, and water is the pure liquid.", "stand_ins": "So it searched again, with a closed-shell element standing in for the centre, for the outer waters of [WO₂(OH)₂(H₂O)₂], and for the outer waters of [WO₂F(OH)(H₂O)₂]. DFT relaxed both results with the real element, and the second was taken if it was clearly lower or a new form.", "energies": "Final energies are single points by PySCF, in the def2-TZVPD basis with density fitting, in SMD's continuum of water at 25 °C, with SMD18's radii for Br and I and at least 2 Å for each metal. Elements past Kr have def2's scalar-relativistic core potentials, and there is no other relativity, no spin–orbit coupling and no counterpoise correction. The second continuum is C-PCM, with 1.2 times the van der Waals radii (1.32 Å for H, and at least 2.4 Å for metals) and no surface tensions. The values in a vacuum are on the same structures. There most ions with two or more negative charges don't bind their last electrons, which only the basis holds in. CCSD(T) is a composite estimate of its basis limit in a vacuum, with ωB97M-V's solvation energy added: Hartree–Fock in quadruple zeta, MP2's correlation extrapolated from triple and quadruple zeta (both by PySCF), and Psi4's DLPNO-CCSD(T) less its local MP2 in triple zeta, with its normal cut-offs, but for a tight one on pairs and looser ones on triples. The bases are jun-cc-pV(n+d)Z for H, B to F and Al to Cl, cc-pwCVnZ for the d block, and aug-cc-pwCVnZ less its highest diffuse shell for the heavier p block, with core potentials from Cu on. The d block's outer cores and the heavier p block's d shells are correlated, and other cores are frozen. On 14 small reactions of ours, the local approximation was 0.014 eV (0.6% of their mean size) from canonical CCSD(T) on average, and at most 0.04 eV (3%), and bound every complex a little too weakly. The local approximation can err more for a metal's oxo ions than for other species. On seven such reactions it was within 0.04 eV of canonical CCSD(T) for four, and off by 1.0, 2.2 and 2.3 powers of ten for the rest, the last being for HMnO₄'s pKa with no outer waters, which it puts at −2.0 against the canonical −4.3 (about 50% off).", "water": "With outer waters, a water molecule's chemical potential is the step from (H₂O)₁₂ to (H₂O)₁₃, by the means of about 16 searches of each. Without them, it's that of one molecule in the continuum, at 55.34 mol/L.", "properties": "Charges, spins and Wiberg's bond orders are of ωB97M-V's orbitals in SMD, in intrinsic atomic orbitals that are built on the free atoms' Hartree–Fock orbitals. The frontier levels are that calculation's too, where the lowest empty one is often a diffuse state, and the dipole is about the centre of mass.", "tests": "Of 464 species that were searched again with twice the starts, 13 came out over 14 kJ/mol lower with outer waters, which is 2.5 powers of ten in a constant, and 13 as much higher. The largest fall was 25 kJ/mol. Of 925 searches of outer waters on ions that had several, 1 ended over 25 kJ/mol above their middle one, or the lower of two. Such a stray is left out, but wouldn't be noticed in a complex with a ligand, which nearly always has only one. In 189 reactions with no outer waters, ωB97M-V/def2-QZVPPD was 2.9 kJ/mol from the main method on average (4.2% of their free energies' mean size). In 189 reactions with no outer waters, ωB97M-V by Psi4 was 0.9 kJ/mol from the main method on average (1.3% of their free energies' mean size).", "runs": "The runs below include those on rival forms, whose warnings needn't apply to the forms that are used."}, "results": [{"model": "with 12 outer waters", "equation": "[WO₂(OH)₂(H₂O)₂] + HF ⇌ [WO₂F(OH)(H₂O)₂] + H₂O", "known_error": "We found too few measured constants of this sort to check it. As a rough guide, this is the check of our binding constants. Against 553 binding constants that were measured, or follow from measured constants, ωB97M-V's values with 12 outer waters were 2.5 powers of ten off on average (50% of their mean size), with a mean error of +1.8.", "scatter": "Independent searches of one solute's outer waters scatter by about 6 kJ/mol, which here is a standard deviation of about 1.3 in the value.", "log₁₀ K of exchange": {"ωB97M-V": 3.1, "PBE0-D3(BJ)": 2.3, "r²SCAN-D4": 1.7, "CCSD(T)": 2.7}, "agreement": "The 4 methods agree in sign, and span 1.4, or 45% of ωB97M-V's value. They share the structures and the model of the water, whose errors aren't in that spread."}, {"model": "with no outer waters", "equation": "[WO₂(OH)₂(H₂O)₂] + HF ⇌ [WO₂F(OH)(H₂O)₂] + H₂O", "known_error": "We found too few measured constants of this sort to check it. As a rough guide, this is the check of our binding constants. Against 553 binding constants that were measured, or follow from measured constants, ωB97M-V's values with no outer waters were 9.3 powers of ten off on average (185% of their mean size), with a mean error of +9.3.", "log₁₀ K of exchange": {"ωB97M-V": 7.1, "PBE0-D3(BJ)": 6.7, "r²SCAN-D4": 7.5, "LC-ωPBE-D3(BJ)": 7.4, "CCSD(T)": 6.7}, "agreement": "The 5 methods agree in sign, and span 0.8, or 11% of ωB97M-V's value. They share the structures and the model of the water, whose errors aren't in that spread.", "in_another_continuum": {"ωB97M-V in C-PCM": 6.9}}], "free_energy's_parts_kJ_per_mol": {"ωB97M-V energy in a vacuum": -53.3, "ωB97M-V SMD solvation": 1.6, "B3LYP-D4 nuclear motion, with spin and symmetry": 11.0, "total with no outer waters": -40.8, "ωB97M-V change to the model with outer waters": 22.8, "total with 12 outer waters": -17.9}, "species": [{"species": "[WO₂(OH)₂(H₂O)₂]", "spin": "singlet", "coordination_number": 6, "shape": "distorted octahedral", "opposite_each_other": ["H₂O and O", "H₂O and O"], "bonds_to_the_centre": [{"donor": "O", "B3LYP-D4_lengths_Å": [1.736, 1.736], "ωB97M-V_bond_orders": [1.66, 1.66]}, {"donor": "OH", "B3LYP-D4_lengths_Å": [1.942, 1.942], "ωB97M-V_bond_orders": [0.75, 0.75]}, {"donor": "H₂O", "B3LYP-D4_lengths_Å": [2.368, 2.371], "ωB97M-V_bond_orders": [0.2, 0.2]}], "ωB97M-V_charges_e": {"W": 2.06, "O, on average": -0.73, "OH, on average": -0.44, "H₂O, on average": 0.14}, "most_positive_proton": {"on": "O", "ωB97M-V_charge_e": 0.435, "B3LYP-D4_bond_length_Å": 0.972}, "ωB97M-V_levels_eV": {"highest filled": -10.735, "lowest empty": 0.649}, "ωB97M-V_dipole_D": 15.81, "ωB97M-V_SMD_solvation_energy_kJ_per_mol": -199.1, "CCSD_T1_diagnostic": 0.0209, "B3LYP-D4_zero_point_energy_kJ_per_mol": 213.3, "symmetry_number": 2, "searched": {"relaxations by the learned potential": 264, "constitutions ranked by DFT": 16, "forms that DFT began to relax": 6}, "other_forms": [{"form": "[WO₂(OH)₂(H₂O)]", "spin": "singlet", "shape": "trigonal bipyramidal", "donors": {"O": 2, "OH": 2, "H₂O": 1}, "free_energy_above_it_with_no_outer_waters_kJ_per_mol": {"ωB97M-V": 1.0, "PBE0-D3(BJ)": -3.0, "r²SCAN-D4": 3.3, "LC-ωPBE-D3(BJ)": -0.4}}, {"form": "[WO₂(OH)₂]", "spin": "singlet", "shape": "tetrahedral", "donors": {"O": 2, "OH": 2}, "free_energy_above_it_with_no_outer_waters_kJ_per_mol": {"ωB97M-V": 2.8, "PBE0-D3(BJ)": -4.5, "r²SCAN-D4": 8.2, "LC-ωPBE-D3(BJ)": -1.0}}], "its_clusters_with_outer_waters": [{"hydrogen_bonds_given_to_the_outer_waters": 6, "hydrogen_bonds_taken_from_them": 5, "ωB97M-V_charge_on_them_e": 0.2, "B3LYP-D4_bonds_to_the_centre_Å": {"O": [1.749, 1.761], "OH": [1.928, 1.93], "H₂O": [2.247, 2.318]}, "ωB97M-V_chemical_potential_less_that_with_no_outer_waters_kJ_per_mol": -12.8}, {"hydrogen_bonds_given_to_the_outer_waters": 4, "hydrogen_bonds_taken_from_them": 5, "ωB97M-V_charge_on_them_e": 0.04, "B3LYP-D4_bonds_to_the_centre_Å": {"O": [1.741, 1.744], "OH": [1.932, 1.949], "H₂O": [2.291, 2.396]}, "ωB97M-V_chemical_potential_less_that_with_no_outer_waters_kJ_per_mol": 10.9}, {"hydrogen_bonds_given_to_the_outer_waters": 6, "hydrogen_bonds_taken_from_them": 6, "ωB97M-V_charge_on_them_e": 0.17, "B3LYP-D4_bonds_to_the_centre_Å": {"O": [1.741, 1.758], "OH": [1.93, 1.941], "H₂O": [2.297, 2.316]}, "ωB97M-V_chemical_potential_less_that_with_no_outer_waters_kJ_per_mol": -12.2}]}, {"species": "HF", "spin": "singlet", "most_positive_proton": {"on": "F", "ωB97M-V_charge_e": 0.511, "B3LYP-D4_bond_length_Å": 0.936}, "ωB97M-V_most_negative_donor's_charge_e": -0.51, "ωB97M-V_levels_eV": {"highest filled": -14.327, "lowest empty": 2.126}, "ωB97M-V_dipole_D": 2.17, "ωB97M-V_SMD_solvation_energy_kJ_per_mol": -17.9, "CCSD_T1_diagnostic": 0.01, "B3LYP-D4_zero_point_energy_kJ_per_mol": 23.4, "symmetry_number": 1, "searched": {"relaxations by the learned potential": 88, "constitutions ranked by DFT": 1, "forms that DFT began to relax": 1}, "its_clusters_with_outer_waters": [{"hydrogen_bonds_given_to_the_outer_waters": 1, "hydrogen_bonds_taken_from_them": 2, "ωB97M-V_charge_on_them_e": 0.17, "ωB97M-V_chemical_potential_less_that_with_no_outer_waters_kJ_per_mol": -12.1}, {"hydrogen_bonds_given_to_the_outer_waters": 1, "hydrogen_bonds_taken_from_them": 1, "ωB97M-V_charge_on_them_e": 0.16, "ωB97M-V_chemical_potential_less_that_with_no_outer_waters_kJ_per_mol": -9.1}, {"hydrogen_bonds_given_to_the_outer_waters": 1, "hydrogen_bonds_taken_from_them": 2, "ωB97M-V_charge_on_them_e": 0.17, "ωB97M-V_chemical_potential_less_that_with_no_outer_waters_kJ_per_mol": -8.6}]}, {"species": "[WO₂F(OH)(H₂O)₂]", "spin": "singlet", "coordination_number": 6, "shape": "distorted octahedral", "opposite_each_other": ["F and OH", "H₂O and O", "H₂O and O"], "bonds_to_the_centre": [{"donor": "F", "B3LYP-D4_lengths_Å": [1.933], "ωB97M-V_bond_orders": [0.58]}, {"donor": "O", "B3LYP-D4_lengths_Å": [1.73, 1.733], "ωB97M-V_bond_orders": [1.69, 1.66]}, {"donor": "OH", "B3LYP-D4_lengths_Å": [1.921], "ωB97M-V_bond_orders": [0.8]}, {"donor": "H₂O", "B3LYP-D4_lengths_Å": [2.318, 2.351], "ωB97M-V_bond_orders": [0.22, 0.2]}], "ωB97M-V_charges_e": {"W": 2.1, "F": -0.57, "O, on average": -0.71, "OH": -0.41, "H₂O, on average": 0.15}, "most_positive_proton": {"on": "O", "ωB97M-V_charge_e": 0.44, "B3LYP-D4_bond_length_Å": 0.972}, "ωB97M-V_levels_eV": {"highest filled": -10.889, "lowest empty": 0.642}, "ωB97M-V_dipole_D": 14.79, "ωB97M-V_SMD_solvation_energy_kJ_per_mol": -184.7, "CCSD_T1_diagnostic": 0.0208, "B3LYP-D4_zero_point_energy_kJ_per_mol": 185.5, "symmetry_number": 1, "searched": {"relaxations by the learned potential": 264, "constitutions ranked by DFT": 11, "forms that DFT began to relax": 6}, "B3LYP-D4_harmonic_wavenumbers_cm⁻¹": "71 132 143 159 171 202 209 216 238 283 292 304 309 351 383 439 555 600 613 620 803 901 977 1573 1584 3738 3740 3783 3813 3817", "B3LYP-D4_atoms_Å": "W 0.000 0.000 0.000; F -0.100 -1.595 1.089; O 0.449 1.119 1.245; O -0.764 1.160 -1.326; O -2.161 0.117 0.918; O 1.477 -0.341 -0.834; O -1.178 -1.543 -1.267; H -1.852 -1.192 -1.873; H -1.571 1.656 -1.114; H -2.467 1.016 1.125; H -2.876 -0.291 0.400; H -1.585 -2.297 -0.807", "its_clusters_with_outer_waters": [{"hydrogen_bonds_given_to_the_outer_waters": 5, "hydrogen_bonds_taken_from_them": 6, "ωB97M-V_charge_on_them_e": 0.12, "B3LYP-D4_bonds_to_the_centre_Å": {"F": [1.927], "O": [1.737, 1.754], "OH": [1.917], "H₂O": [2.216, 2.34]}, "ωB97M-V_chemical_potential_less_that_with_no_outer_waters_kJ_per_mol": -0.8}], "the_first_cluster's_B3LYP-D4_atoms_Å": "W 0.000 0.000 0.000; F 0.006 -1.368 1.356; O 0.654 1.262 1.028; O -0.847 1.061 -1.353; O -2.056 0.346 1.062; O 1.376 -0.516 -0.926; O -1.257 -1.599 -0.881; H -1.508 -1.465 -1.840; H -1.834 1.104 -1.415; H -1.968 1.142 1.654; H -2.760 0.563 0.396; H -2.045 -2.026 -0.424; O 0.989 -1.639 -3.554; H 1.304 -0.884 -4.110; H 1.166 -1.348 -2.637; O -4.347 -1.537 -2.081; H -3.628 -1.700 -2.717; H -4.097 -2.078 -1.298; O -3.320 -2.861 0.140; H -2.963 -3.784 0.155; H -3.393 -2.557 1.078; O -3.219 -1.678 2.599; H -4.050 -1.341 2.966; H -2.804 -0.906 2.150; O -2.065 -5.290 0.030; H -1.241 -4.950 -0.399; H -2.448 -5.909 -0.609; O -3.540 0.866 -1.120; H -4.213 1.553 -1.229; H -3.912 0.027 -1.506; O 0.169 -4.041 -1.012; H 0.375 -4.219 -1.942; H -0.223 -3.142 -1.011; O -1.695 -1.372 -3.491; H -0.716 -1.498 -3.631; H -1.863 -0.451 -3.744; O 0.642 2.388 -3.245; H 0.076 1.927 -2.581; H 0.061 3.046 -3.657; O -1.326 2.415 2.622; H -0.470 2.254 2.171; H -1.607 3.295 2.325; O 2.770 0.779 2.816; H 2.029 0.975 2.204; H 2.650 1.402 3.548; O 1.767 0.589 -4.972; H 1.321 0.656 -5.829; H 1.334 1.273 -4.401"}], "run_times": ["a search by a learned potential (OrbMol-v2, with a cheap continuum), with single points by B3LYP-D4 in C-PCM water in PySCF, 4 runs (2 to 15 atoms): 18 to 124 s each on 8 vCPUs (AMD EPYC, Intel Xeon).", "relaxation of the likeliest forms by B3LYP-D4 in C-PCM water, in PySCF, 2 runs (12 to 13 atoms): 242 to 301 s each on 8 vCPUs (AMD EPYC).", "a search by a learned potential (OrbMol-v2, with a cheap continuum), with single points and forces by B3LYP-D4 in C-PCM water in PySCF, 2 runs (15 to 16 atoms): 152 to 191 s each on 8 vCPUs (AMD EPYC).", "relaxation of the likeliest forms by B3LYP-D4 in C-PCM water, in PySCF, 2 runs (2 to 3 atoms): 16 to 17 s each on 4 vCPUs (AMD EPYC).", "vibrations by B3LYP-D4 in C-PCM water, in PySCF, 5 runs (2 to 12 atoms): 5 to 356 s each on 4 vCPUs (AMD EPYC).", "def2-TZVPD single points in PySCF, in four functionals in SMD water, and in ωB97M-V also in C-PCM and a vacuum, 9 runs (2 to 13 atoms): 9 to 319 s each on 4 vCPUs (AMD EPYC).", "vibrations by B3LYP-D4 in C-PCM water, in PySCF (13 atoms): 216 s on 16 vCPUs (Intel Xeon).", "a search for forms with more bound waters by a learned potential (OrbMol-v2, with a cheap continuum), with single points by B3LYP-D4 in C-PCM water in PySCF, 2 runs (15 to 16 atoms): 46 to 49 s each on 8 vCPUs (AMD EPYC).", "a search of outer waters by a learned potential (OrbMol-v2, with a cheap continuum), 7 runs (38 to 49 atoms): 374 to 1,088 s each on 32 vCPUs (AMD EPYC, Intel Xeon).", "relaxation with outer waters by B3LYP-D4 in C-PCM water, in PySCF, 11 runs (38 to 49 atoms): 313 to 1,161 s each on 16 vCPUs (AMD EPYC, Intel Xeon).", "a search of outer waters by a learned potential (OrbMol-v2, with a cheap continuum), with a closed-shell stand-in for the centre, 4 runs (48 to 49 atoms): 1,428 to 1,576 s each on 32 vCPUs (AMD EPYC).", "vibrations with outer waters by B3LYP-D4 in C-PCM water, in PySCF, 11 runs (38 to 49 atoms): 856 to 1,810 s each on 32 vCPUs (AMD EPYC).", "def2-TZVPD single points in PySCF, in three functionals in SMD water, 4 runs (48 to 49 atoms): 853 to 1,209 s each on 16 vCPUs (AMD EPYC, Intel Xeon).", "def2-TZVPD single points in PySCF, in three functionals in SMD water, 3 runs (38 atoms): 551 to 857 s each on 8 vCPUs (AMD EPYC, Intel Xeon)."]}